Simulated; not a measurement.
{"formula": "Hf2Zr3In3", "space_group": "Immm", "property": "electric field gradients and quadrupole couplings", "method": {"name": "r²SCAN", "program": "dft", "known_error": "In our tests on 74 crystals, 83 quadrupole couplings of various elements lay typically 10% from the measured ones, and within 25% four times in five, though small ones can be far off."}, "notes": ["The gradients are for atoms at rest. Vzz is the tensor's principal value of largest size. A coupling is the size of eQVzz/h, for the isotope's tabulated quadrupole moment Q (Stone, IAEA, INDC(NDS)-0833, 2021). A site's number counts its element's sites in the structure's order.", "Spin–orbit coupling is left out, which can move the gradients at and beside Hf and In. In our tests it moved some heavy elements' by next to nothing, and Bi's in Bi₂Se₃ by over half."], "caution": "Some of these results are doubtful; see the notes after them.", "values": {"sites": {"Hf": {"Vzz_1e21_V_per_m2": 5.59, "asymmetry": 0.62, "isotope": "177Hf", "quadrupole_coupling_size_MHz": 456, "highest_NQR_line_MHz": 93.7}, "Zr1": {"Vzz_1e21_V_per_m2": 3.18, "asymmetry": 0.24, "isotope": "91Zr", "quadrupole_coupling_size_MHz": 13.5, "highest_NQR_line_MHz": 4.01}, "Zr2": {"Vzz_1e21_V_per_m2": -6.15, "asymmetry": 0.73, "isotope": "91Zr", "quadrupole_coupling_size_MHz": 26.2, "highest_NQR_line_MHz": 7.24}, "In1": {"Vzz_1e21_V_per_m2": -15.8, "asymmetry": 0.48, "Vzz_axis": "along a", "isotope": "115In", "quadrupole_coupling_size_MHz": 296, "highest_NQR_line_MHz": 48.4}, "In2": {"Vzz_1e21_V_per_m2": -7.23, "asymmetry": 0.83, "Vzz_axis": "along a", "isotope": "115In", "quadrupole_coupling_size_MHz": 135, "highest_NQR_line_MHz": 21.2}}}, "structure": {"cell": {"a": 4.269, "b": 4.41, "c": 18.752}, "sites": [["Hf", "4i", 0, 0, 0.2481], ["Zr", "2a", 0, 0, 0], ["Zr", "4j", 0.5, 0, 0.3761], ["In", "2c", 0.5, 0.5, 0], ["In", "4j", 0.5, 0, 0.1282]], "relaxed_in": "r²SCAN", "starting_structure": "a calculated one from the Alexandria database"}, "ground_state": {"method": "r²SCAN", "program": "dft", "energy_above_hull_meV_per_atom": 5, "magnetic_order": "none"}, "notes_on_the_results": {"notes": ["By Löwdin's projections, In1's p orbital along the axis of Vzz holds 0.96 electrons, and the two across it 0.72 each on average; In2's p orbital along the axis of Vzz holds 0.91 electrons, and the two across it 0.83 each on average. These counts move charge from anions to cations, so they compare only between sites with like neighbours, and to about 0.03 electron. In our tests such counts followed large changes of a gradient, but not always those of about 10%.", "At Hf, Zr1 and Zr2, a coarser mesh of k-points may change the gradient by up to a quarter, or by 0.04 × 10²¹ V/m² where it is small.", "Where the asymmetry is near 1, Vzz's sign and axis say little."]}, "run_times": {"this_property": ["r²SCAN single point with electric field gradients, 2 runs (8 atoms): 17 s (1,125 k-points) and 27 s (2,352 k-points) on 16 vCPUs (AMD EPYC).", "r²SCAN single point (8 atoms, 512 k-points): 39 s on 4 vCPUs (AMD EPYC).", "Together these used 14 vCPU-minutes."]}}